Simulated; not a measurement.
{"formula": "La4Cu3Ge", "space_group": "Pmm2", "property": "Bader charges", "method": {"name": "r²SCAN, with Bader's analysis of the density", "program": "our DFT code", "known_error": "In our tests on over 100 crystals, our DFT code's and VASP's mean charges of an element differed by 0.01 e in the median, and by about 0.3 e at most, in perchlorates, where our DFT code's match a calculation with all the electrons."}, "notes": ["Sites are numbered by element in the order of the structure's list, and are given only where an element's atoms differ by 0.05 e or more.", "A Bader charge is not an oxidation state: in a salt it's usually smaller, and in an alloy it also counts how the atoms share the space.", "Our own script averages the atoms' charges, and gives any maximum of the density on a bond between two like atoms of a non-metal or metalloid to those atoms.", "Electrons between the atoms, as in an electride, count as an atom's unless the density has a maximum there."], "caution": "The crystal's structure or ground state is in some doubt; see the notes after the results.", "structure": {"cell": {"a": 4.204, "b": 4.376, "c": 11.174}, "sites": [["La", "1a", 0, 0, 0], ["La", "1b", 0, 0.5, 0.2898], ["La", "1c", 0.5, 0, 0.5061], ["La", "1d", 0.5, 0.5, 0.7866], ["Cu", "1a", 0, 0, 0.7042], ["Cu", "1b", 0, 0.5, 0.5883], ["Cu", "1c", 0.5, 0, 0.207], ["Ge", "1d", 0.5, 0.5, 0.076]], "relaxed_in": "r²SCAN", "starting_structure": "a calculated one from the Alexandria database"}, "values": {"mean_charges_e": {"La": 1.15, "Cu": -1.04, "Ge": -1.47}, "charges_of_unlike_sites_e": {"La1": 1.23, "La2": 1.18, "La3": 1.08, "La4": 1.11, "Cu1": -1.07, "Cu2": -1.08, "Cu3": -0.97}, "mean_basin_volumes_Å3": {"La": 26.7, "Cu": 23.5, "Ge": 28.3}}, "ground_state": {"method": "r²SCAN", "program": "our DFT code", "energy_above_hull_meV_per_atom": 58, "magnetic_order": "antiferromagnetic", "kind_of_order_is_decided_in_this_method": false}, "notes_on_the_results": {"notes": ["The remaining notes are on the crystal's structure and ground state.", "The magnetic order is undecided, since the lowest states are too close to rank with confidence. DFT often gives a metal weak moments that the real one lacks, so this one's may not be real."]}, "run_times": {"this_property": ["Our DFT code, r²SCAN single point with Bader charges (16 atoms, 252 k-points, spin-polarised): 6.2 min on 16 vCPUs (AMD EPYC)."]}}